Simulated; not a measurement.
{"formula": "Mg4ZnO5", "space_group": "C2/m", "property": "point defect", "of": {"defect": "Al on Zn's site"}, "method": {"name": "r²SCAN supercell at one k-point, searched from several starting structures in PBEsol, corrected for its size, and set against HSE06's band edges", "program": "VASP 6.6.1, with our DFT code for the band edges and the permittivity, and pydefect 0.10.1 for the correction", "known_error": "Twenty donors' levels were 0.15 eV from measured ones on average, but the seven deeper than 0.1 eV were 0.4 off and the worst 1.4; formation energies were 0.5 eV off for Schottky and Frenkel pairs, nearly all in halides, and a like calculation of neutral oxygen vacancies was 0.8 eV off."}, "notes": ["Charges from +1 to −1 were calculated, in a supercell of 100 atoms whose images lie 9.9 Å apart. There, at one mean-value k-point, away from Γ, VASP relaxed ten defect structures with PBEsol, and then, with r²SCAN, the best at each charge that the defect held. A relaxation stops, often at its first step in the second functional, once it is predicted to gain under 4 meV more in the first or 8 meV in the second, and that gain is counted. One that runs out of steps may have up to 50 meV left. The size correction (after Kumagai and Oba) uses a static permittivity of 11.5 to 12.3 by axis.", "The remaining notes are on the crystal's structure and ground state.", "The gap in r²SCAN is typically 20 to 30% too narrow, by our tests."], "caution": "Some of these results are doubtful; see the notes after them.", "structure": {"cell": {"a": 9.89, "b": 2.984, "c": 7.304, "beta": 119.53}, "sites": [["Mg", "4i", 0.2017, 0, 0.7996], ["Mg", "4i", 0.4016, 0, 0.602], ["Zn", "2a", 0, 0, 0], ["O", "2c", 0, 0, 0.5], ["O", "4i", 0.2013, 0, 0.303], ["O", "4i", 0.3974, 0, 0.1022]], "relaxed_in": "r²SCAN", "starting_structure": "a calculated one from the Alexandria database"}, "values": {"host_band_gap_eV": 5.4, "stable_charges": [1, 0], "transition_levels": [{"charges": "+1/0", "above_valence_band_eV": 5.36, "below_conduction_band_eV": 0.04, "kind": "shallow donor"}], "formation_energy_with_fermi_level_at_valence_band_top_eV": {"+1": -2.73, "0": 2.64}, "formation_energy_with_fermi_level_in_mid_gap_eV": -0.03, "growth_for_these_energies": {"favours_the_defect": "most", "chemical_potentials_from_elements_at_0_K_eV": {"Al": -3.59, "Zn": 0.0}, "in_equilibrium_with": ["the phases into which the crystal would decompose, in its place", "elemental Zn", "solid ZnO from the Materials Project", "solid ZnAl₂O₄ from the Materials Project"]}}, "ground_state": {"method": "r²SCAN", "program": "our DFT code", "energy_above_hull_meV_per_atom": 18, "magnetic_order": "none"}, "notes_on_the_results": {"notes": ["Aligned by the mean electrostatic potential, HSE06's valence-band top lies 0.93 eV below r²SCAN's, and its conduction-band bottom 0.14 eV above r²SCAN's, whose gap is 4.33 eV with the supercell's settings. Unless it is said below, a deep level stays put while those edges move, so its depth changes by that edge's shift.", "The level (+1/0) is shallow: no deeper state of its electron was found by a search that began in PBEsol, and a hydrogen-like model with a calculated band mass of 0.35 free-electron masses binds it by roughly 0.035 eV.", "At a charge of +1, it has 6 O at 1.98 Å, where Zn had 6 O at 2.13 Å.", "These energies put the crystal 18 meV per atom above its competing phases of other formulas, which is within the functional's error, so it is taken as level with them, which narrows the chemical potentials' range or fixes them.", "At a charge of −1 the extra electrons spread widely from each of the search's usual starting structures that settled in PBEsol, whose conduction band lies too low. So four distorted starting structures were relaxed again at a k-point where that band lies 1.10 eV higher. None gave a settled structure with those electrons localised in the gap. A DX centre isn't ruled out.", "O₂ is taken as no richer than at 1000 K and 1 bar, and all else is at 0 K. With the Fermi level less than 2.73 eV above the valence-band top its energy is below zero, so it would form until it had pushed the Fermi level back.", "Only the nearest neighbours are listed, so longer bonds may be left out. HSE06 often makes so wide a gap too narrow, by a few tenths of an eV or, in the widest, by over 2 eV, so levels may lie further from one edge or both than is given, and one just inside the true gap may be missed. The edges' error also passes into the formation energies of charged states, and of those with a shallow or localised carrier."]}, "run_times": {"this_property": ["Our DFT code, r²SCAN single point (10 atoms, 108 k-points): 5 s on 4 vCPUs (Intel Xeon 6975P-C).", "Our DFT code, HSE06 single point with band energies (10 atoms, 81 k-points, bands at 4 k-points): 25 s on 16 vCPUs (AMD EPYC).", "Our DFT code, r²SCAN single point with band energies (10 atoms, 225 k-points, bands at 4 k-points): 6 s on 4 vCPUs (AMD EPYC 9R45).", "Our DFT code, r²SCAN DFPT Γ-point phonons, permittivity and Born charges with their ground state (10 atoms, 108 k-points, further k-points of its own for the field's response): 68 s on 4 vCPUs (Intel Xeon Platinum 8488C).", "pydefect, finite-size charge corrections, 12 runs: 3 to 4 s each on 4 vCPUs (AMD EPYC), summing to 39 s.", "Its runs, timed or not, include those on the perfect crystal, and any on an element, but not those behind its hull of competing phases."]}}